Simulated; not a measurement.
{"formula": "YAg", "space_group": "Pm-3m", "property": "relaxed structure and ground state", "method": {"name": "LAK", "program": "VASP 6.6.1", "in_general": "The crystal is relaxed with density functional theory in VASP, a plane-wave PAW code, using LAK, a meta-GGA functional, with spin. DFT starts from a learned potential's guess (PET-MAD or PET-OMat) where that lies near the starting structure, and from the starting structure too where the guess goes far. A few collinear magnetic orders are tried wherever a moment survives, and the relaxation keeps the starting symmetry unless such an order lowers it. All this is at 0 K, for perfectly ordered crystals, without zero-point energy, spin–orbit coupling, a Hubbard U or long-range dispersion forces. VASP gives the energies, forces and stresses, and our own optimiser moves the atoms and the cell, with the stress corrected for the finite cutoff."}, "structure": {"cell": {"a": 3.709}, "sites": [["Y", "1a", 0, 0, 0], ["Ag", "1b", 0.5, 0.5, 0.5]], "relaxed_in": "LAK", "starting_structure": "a measured one from the Crystallography Open Database", "before_relaxation": {"space_group": "Pm-3m", "cell": {"a": 3.61}, "sites": [["Y", "1a", 0, 0, 0], ["Ag", "1b", 0.5, 0.5, 0.5]]}}, "values": {"volume_Å3_per_atom": 25.5, "density_g_per_cm3": 6.41, "formation_energy_eV_per_atom": -0.179, "band_gap_eV": 0.0, "magnetic_order": "none"}, "measured": ["Measured at an unlisted temperature: a = 3.610 Å (IMD special report series 10, 303, 1964; COD 1509564). The relaxed volume is 8.4% larger."], "notes_on_the_results": {"notes": ["Relaxed YAg: space group Pm-3m, 2 atoms in the primitive cell, 25.50 Å³ per atom, 6.41 g/cm³", "Neighbours: Y has 8 Ag at 3.21 Å and 6 Y at 3.71 Å. Ag has 8 Y at 3.21 Å and 6 Ag at 3.71 Å.", "Formation energy: −0.179 eV per atom, from hcp Y (space group P6_3/mmc, ferromagnetic in LAK, unlike the real metal) and fcc Ag (space group Fm-3m).", "Magnetism: no moments. No lower state came from starting with parallel spins.", "Band gap (LAK): none, so it is a metal. The density of states at the Fermi level, averaged over about 0.1 eV, is 0.59 per eV per atom."]}, "run_times": {"this_calculation": ["VASP, LAK single point, 3 runs (2 atoms, light settings): from 12 s (5×5×5 k-mesh, spin-polarised) to 23 s (864 k-points, spin-polarised) on 4 vCPUs (AMD EPYC), summing to 48 s.", "The learned potential PET-OMat, finite-difference Hessian to precondition DFT's relaxation, 2 runs (2 atoms): 7 to 8 s each on 4 vCPUs (AMD EPYC).", "VASP, LAK relaxation, 2 runs (2 atoms): 82 s (11×11×11 k-mesh, 4 steps) and 83 s (2,000 k-points, 3 steps) on 4 vCPUs (AMD EPYC).", "VASP, LAK single point with band energies (2 atoms, 864 k-points, bands at 85 k-points): 32 s on 4 vCPUs (AMD EPYC).", "Together these used 17 vCPU-minutes."]}}